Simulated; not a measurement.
{"formula": "YRuPd2B", "space_group": "P4/mmm", "property": "orbital make-up of the electronic states", "method": {"name": "r²SCAN, with Löwdin's projections of the states", "program": "our DFT code", "known_error": "In our tests on 61 crystals, our DFT code and VASP agreed within 0.05 eV on a centre and 1 point on a share nine times in ten, but another choice of orbitals often changes a share by 10 to 60% of itself, and typically moves a centre by 0.1 eV, or by 0.3 for an early metal's d and 0.7 for a metal's p."}, "notes": ["Our DFT code projects the states on free atoms' orbitals, made orthogonal by Löwdin's method, and our own script averages over energy, so counts and shares are approximate.", "A shell's centre is the mean energy of the middle 80% of its filled states, over all its element's atoms, and its marks are the means around their 10% and 90% points. Its count includes its share of the bonds, so a formally empty shell has one too.", "Energies are from the Fermi level, and states are counted down to −12 eV, or −17 for Y 4d and B 2p. A shell may have gaps between its marks, so its centre is a mean and needn't be a level. Weight in a distant band can pull a mark far out, and the centre too.", "Densities of states are of both spins, and are converged to about 5%, except beside narrow peaks and in dips. Those at the Fermi level are averaged over about 0.1 eV, so beside a steep edge they take in its tail.", "The rest of the states lies in shells that aren't named, such as most elements' outer s, or in no orbital, as between the atoms. Most metals' empty p shells aren't projected on, so their neighbours' counts and shares take in part of that weight.", "The d shell of Y is wide enough to take in part of the neighbours' states, so its weight in the filled states and at the Fermi level can be too high."], "values": {"filled_shells": {"Y 4d": {"electrons_per_atom": 1.8, "centre_eV": -2.94, "lower_mark_eV": -5.3, "upper_mark_eV": -1.1}, "Ru 4d": {"electrons_per_atom": 7.5, "centre_eV": -2.13, "lower_mark_eV": -5.0, "upper_mark_eV": -0.9}, "Pd 4d": {"electrons_per_atom": 9.2, "centre_eV": -3.8, "lower_mark_eV": -5.6, "upper_mark_eV": -1.9}, "B 2p": {"electrons_per_atom": 2.4, "centre_eV": -4.43, "lower_mark_eV": -6.4, "upper_mark_eV": -1.2}}, "states_at_the_fermi_level_per_eV_per_atom": 0.13, "mean_states_per_eV_per_atom_in_ranges_from_the_fermi_level": {"−1.5 to 0 eV": 0.73, "−0.3 to 0 eV": 0.11, "0 to 0.3 eV": 0.16, "0 to 1.5 eV": 0.37}, "shares_at_the_fermi_level_percent": {"Ru 4d": 29, "Pd 4d": 26, "B 2p": 13, "Y 4d": 6, "the rest": 27}, "states_at_the_fermi_level_per_eV_per_atom_of_its_element": {"Y 4d": 0.038, "Ru 4d": 0.19, "Pd 4d": 0.085, "B 2p": 0.087}}, "structure": {"cell": {"a": 4.252, "c": 4.178}, "sites": [["Y", "1a", 0, 0, 0], ["Ru", "1c", 0.5, 0.5, 0], ["Pd", "2e", 0, 0.5, 0.5], ["B", "1d", 0.5, 0.5, 0.5]], "relaxed_in": "r²SCAN", "starting_structure": "a calculated one from the Alexandria database"}, "ground_state": {"method": "r²SCAN", "program": "our DFT code", "energy_above_hull_meV_per_atom": 95, "magnetic_order": "none"}, "notes_on_the_results": {"notes": ["Within 1.5 eV of the Fermi level the density of states, per eV and atom and averaged over about 0.1 eV, is highest (1.67) at the lower end of that range. Within 1.5 eV of the Fermi level it is lowest (0.11) at −0.15 eV."]}, "run_times": {"this_property": ["Our DFT code, r²SCAN single point with density of states (5 atoms, 576 k-points, 16×16×16 k-mesh for the density of states): 41 s on 4 vCPUs (Intel Xeon)."]}}